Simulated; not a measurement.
{"formula": "CaMgGe", "space_group": "P-62m", "property": "infrared spectrum", "method": {"name": "r²SCAN, from the harmonic vibrations at Γ and the Born charges", "program": "dft", "known_error": "In our tests of r²SCAN on 200 measured infrared and Raman lines of 41 crystals, half of the frequencies were within 1.6% and nine in ten within 7%, soft ones worst, but no intensity was compared with a measurement."}, "notes": ["By symmetry, the optical modes are 2A1′ + 2E″, seen in Raman spectra alone; 3A2″, seen in infrared spectra alone; 6E′, seen in both Raman and infrared spectra; and A1″ + 2A2′, seen in neither.", "Only a few kinds of bond are examined in naming a mode's motion, so it may also stretch others.", "The lines are at their harmonic, transverse frequencies. Stability away from Γ wasn't calculated. Intensities are areas, averaged over directions and for a mole of the formula as it's written. A relative one has the largest as 100, and is null where symmetry forbids the line. Brackets give the direction of the field that is absorbed. Only the main shares of the kinetic energy are given."], "caution": "Some of these results are doubtful; see the notes after them.", "structure": {"cell": {"a": 7.312, "c": 4.473}, "sites": [["Ca", "3f", 0.4225, 0, 0], ["Mg", "3g", 0.7481, 0, 0.5], ["Ge", "1a", 0, 0, 0], ["Ge", "2d", "1/3", "2/3", 0.5]], "relaxed_in": "r²SCAN", "starting_structure": "a calculated one from the Open Quantum Materials Database"}, "values": {"infrared_active_lines": 9, "strongest_line_cm-1": null}, "ground_state": {"method": "r²SCAN", "program": "dft", "energy_above_hull_meV_per_atom": 13, "magnetic_order": "none"}, "notes_on_the_results": {"notes": ["In r²SCAN the gap is only 0.09 eV, under our limit of 0.1 eV, below which the response to a field may not be converged. So the spectrum's numbers are only as calculated, and none but the number of lines counts as a value.", "The second strongest line, at 178 cm⁻¹, is 98% as strong as the strongest, so a small error could make them change places.", "The Born charges, as means over directions and each element's atoms, are 1.92 for Ca, 1.80 for Mg and −3.73 for Ge.", "The remaining notes are on the crystal's structure and ground state.", "The crystal lies 13 meV per atom above another structure of this formula, one from the Materials Project in space group Pnma.", "In r²SCAN, a gap as narrow as this crystal's is often half the real one, or less."]}, "run_times": {"this_property": ["r²SCAN DFPT Γ-point phonons, permittivity and Born charges with their ground state (9 atoms, 225 k-points, 324-point k-mesh for the density and further k-points of its own for the field's response): 76 s on 16 vCPUs (AMD EPYC)."]}}